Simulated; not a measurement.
{"formula": "MgPdF6", "space_group": "P-31c", "property": "infrared spectrum", "method": {"name": "r²SCAN, from the harmonic vibrations at Γ and the Born charges", "program": "dft", "known_error": "In our tests of r²SCAN on 200 measured infrared and Raman lines of 41 crystals, half of the frequencies were within 1.6% and nine in ten within 7%, soft ones worst, but no intensity was compared with a measurement."}, "notes": ["By symmetry, the optical modes are 3A1g + 7Eg, seen in Raman spectra alone; 4A2u + 8Eu, seen in infrared spectra alone; and 4A1u + 4A2g, seen in neither.", "Only a few kinds of bond are examined in naming a mode's motion, so it may also stretch others.", "The lines are at their harmonic, transverse frequencies. Stability away from Γ wasn't calculated. Intensities are areas, averaged over directions and for a mole of the formula as it's written. A relative one has the largest as 100, and is null where symmetry forbids the line. Brackets give the direction of the field that is absorbed. Only the main shares of the kinetic energy are given.", "The remaining notes are on the crystal's structure and ground state.", "In our tests on compounds of Rh, Ir, Pd, Pt or Au with oxygen or a halogen, the gap in r²SCAN was typically 30 to 50% narrower than HSE06's, which may itself be too wide."], "caution": "The crystal's structure or ground state is in some doubt; see the notes after the results.", "structure": {"cell": {"a": 4.864, "c": 9.17}, "sites": [["Mg", "2c", "1/3", "2/3", 0.25], ["Pd", "2b", 0, 0, 0], ["F", "12i", 0.0121, 0.3259, 0.1217]], "relaxed_in": "r²SCAN", "starting_structure": "a calculated one from the Alexandria database"}, "values": {"infrared_active_lines": 12, "strongest_line_cm-1": 573, "its_intensity_km_per_mol": 769, "total_intensity_km_per_mol": 2225, "highest_polar_longitudinal_frequency_cm-1": 676, "lines": [{"frequency_cm-1": 101, "symmetry": "Eu (⊥ c)", "relative_intensity": 0, "raman_active": false, "kinetic_energy": "Pd 50%, F 50%"}, {"frequency_cm-1": 124, "symmetry": "Eg", "relative_intensity": null, "raman_active": true, "kinetic_energy": "F 89%"}, {"frequency_cm-1": 148, "symmetry": "A1u", "relative_intensity": null, "raman_active": false, "kinetic_energy": "Pd 57%, F 43%"}, {"frequency_cm-1": 152, "symmetry": "Eg", "relative_intensity": null, "raman_active": true, "kinetic_energy": "F 100%"}, {"frequency_cm-1": 174, "symmetry": "A2g", "relative_intensity": null, "raman_active": false, "kinetic_energy": "F 82%, Mg 18%"}, {"frequency_cm-1": 218, "symmetry": "Eu (⊥ c)", "relative_intensity": 4, "raman_active": false, "kinetic_energy": "F 93%"}, {"frequency_cm-1": 226, "symmetry": "A2g", "relative_intensity": null, "raman_active": false, "kinetic_energy": "F 98%"}, {"frequency_cm-1": 233, "symmetry": "A1g", "relative_intensity": null, "raman_active": true, "kinetic_energy": "F 100%"}, {"frequency_cm-1": 238, "symmetry": "Eg", "relative_intensity": null, "raman_active": true, "kinetic_energy": "F 69%, Mg 31%"}, {"frequency_cm-1": 246, "symmetry": "A2u (∥ c)", "relative_intensity": 17, "raman_active": false, "kinetic_energy": "F 66%, Mg 34%"}, {"frequency_cm-1": 248, "symmetry": "Eu (⊥ c)", "relative_intensity": 8, "raman_active": false, "kinetic_energy": "F 87%"}, {"frequency_cm-1": 261, "symmetry": "A2u (∥ c)", "relative_intensity": 1, "raman_active": false, "kinetic_energy": "F 79%, Pd 21%"}, {"frequency_cm-1": 269, "symmetry": "Eu (⊥ c)", "relative_intensity": 10, "raman_active": false, "kinetic_energy": "F 42%, Mg 36%, Pd 22%"}, {"frequency_cm-1": 270, "symmetry": "Eg", "relative_intensity": null, "raman_active": true, "kinetic_energy": "F 99%"}, {"frequency_cm-1": 289, "symmetry": "A1g", "relative_intensity": null, "raman_active": true, "kinetic_energy": "F 100%"}, {"frequency_cm-1": 296, "symmetry": "A1u", "relative_intensity": null, "raman_active": false, "kinetic_energy": "F 89%"}, {"frequency_cm-1": 326, "symmetry": "A1u", "relative_intensity": null, "raman_active": false, "kinetic_energy": "F 93%"}, {"frequency_cm-1": 327, "symmetry": "Eu (⊥ c)", "relative_intensity": 2, "raman_active": false, "kinetic_energy": "F 85%"}, {"frequency_cm-1": 353, "symmetry": "Eg", "relative_intensity": null, "raman_active": true, "kinetic_energy": "Mg 53%, F 47%", "motion": "stretches Mg–F"}, {"frequency_cm-1": 385, "symmetry": "Eu (⊥ c)", "relative_intensity": 40, "raman_active": false, "kinetic_energy": "F 51%, Mg 40%", "motion": "stretches Mg–F"}, {"frequency_cm-1": 388, "symmetry": "A2u (∥ c)", "relative_intensity": 31, "raman_active": false, "kinetic_energy": "Mg 55%, F 38%", "motion": "stretches Mg–F"}, {"frequency_cm-1": 401, "symmetry": "A2g", "relative_intensity": null, "raman_active": false, "kinetic_energy": "Mg 65%, F 35%", "motion": "stretches Mg–F"}, {"frequency_cm-1": 561, "symmetry": "Eg", "relative_intensity": null, "raman_active": true, "kinetic_energy": "F 100%", "motion": "stretches Pd–F"}, {"frequency_cm-1": 573, "symmetry": "Eu (⊥ c)", "relative_intensity": 100, "raman_active": false, "kinetic_energy": "F 71%, Pd 29%", "motion": "stretches Pd–F"}, {"frequency_cm-1": 577, "symmetry": "Eg", "relative_intensity": null, "raman_active": true, "kinetic_energy": "F 96%", "motion": "stretches Pd–F and Mg–F"}, {"frequency_cm-1": 584, "symmetry": "Eu (⊥ c)", "relative_intensity": 20, "raman_active": false, "kinetic_energy": "F 74%, Pd 26%", "motion": "stretches Pd–F"}, {"frequency_cm-1": 590, "symmetry": "A2u (∥ c)", "relative_intensity": 57, "raman_active": false, "kinetic_energy": "F 71%, Pd 29%", "motion": "stretches Pd–F"}, {"frequency_cm-1": 600, "symmetry": "A1g", "relative_intensity": null, "raman_active": true, "kinetic_energy": "F 100%", "motion": "stretches Pd–F"}, {"frequency_cm-1": 620, "symmetry": "A2g", "relative_intensity": null, "raman_active": false, "kinetic_energy": "F 85%", "motion": "stretches Mg–F and Pd–F"}, {"frequency_cm-1": 665, "symmetry": "A1u", "relative_intensity": null, "raman_active": false, "kinetic_energy": "F 75%, Pd 25%", "motion": "stretches Pd–F"}]}, "ground_state": {"method": "r²SCAN", "program": "dft", "energy_above_hull_meV_per_atom": 8, "magnetic_order": "none"}, "notes_on_the_results": {"notes": ["The Born charges, as means over directions and each element's atoms, are 2.53 for Mg, 3.01 for Pd and −0.92 for F. A line's dipole needn't follow from the mean Born charges, since their principal values run from −1.85 to −0.45 for F.", "The remaining notes are on the crystal's structure and ground state.", "The crystal lies 8 meV per atom above another structure of this formula, a measured one (COD 1537398) in space group R-3."]}, "run_times": {"this_property": ["r²SCAN DFPT Γ-point phonons, permittivity and Born charges with their ground state (16 atoms, 108 k-points, further k-points of its own for the field's response): 49 s on 16 vCPUs (Intel Xeon)."]}}